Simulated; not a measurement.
{"formula": "C12H32CuLi2O18", "space_group": "P1", "property": "magnetic ordering temperature, exchange couplings and magnons", "method": {"name": "r²SCAN+rVV10 fit to collinear orders' energies, with a classical Monte Carlo", "program": "The DFT code and UppASD 6.0.2", "known_error": "Our tests had too few crystals with such spins to give its error."}, "notes": ["These values belong to the calculated collinear order, which may well not be the real one, and another order would have others.", "The couplings are from the energies of collinear orders, with the relaxed crystal held. 14 runs were made, in cells of up to 130 atoms. The k-meshes have 12 points.", "This fit gave KCuF₃ five times its measured temperature, so with spins on Cu its temperatures may be far too high.", "The model leaves out anisotropy, which can hold a collinear order against a small gain.", "The Curie–Weiss temperature is much rougher than an ordering temperature, and can have the wrong sign where couplings compete.", "A coupling's neighbours are the number of such pairs that an atom of its first site has, on average.", "With the same couplings, quantum spins S would have mean-field and Curie–Weiss temperatures (S + 1)/S times as large as these classical ones.", "The remaining notes are on the crystal's structure and ground state.", "r²SCAN binds monovalent Cu in oxides too weakly against divalent Cu and the metal, by about 0.1 eV for each Cu atom in our test against measurement. So it makes Cu₂O unstable against CuO and Cu, though the real one is stable.", "Without a U, the gap in r²SCAN+rVV10 of a compound with moments on an open d shell can be several times too narrow.", "r²SCAN+rVV10 can choose the wrong magnetic order, or give one to a crystal that really has none."], "caution": "Some of these results are doubtful; see the notes after them.", "values": {"curie_temperature_K": null, "mean_field_temperature_K": null, "curie_weiss_temperature_K": -0.65, "model_keeps_the_order": false, "magnon_bandwidth_meV": null, "mean_spins_with_what_they_induce_μB": {"Cu": 1.0}, "chief_couplings": [{"pair": "Cu–Cu", "distance_Å": 8.68, "neighbours": 2, "J_meV": -0.07}, {"pair": "Cu–Cu", "distance_Å": 8.76, "neighbours": 2, "J_meV": -0.01}]}, "structure": {"cell": {"a": 7.592, "b": 8.759, "c": 9.479, "alpha": 66.64, "beta": 85.88, "gamma": 63.63}, "sites": [["Li", "1a", 0.0021, -0.0008, -0.0043], ["Li", "1a", 0.2893, 0.153, 0.2692], ["Cu", "1a", 0.6446, 0.075, 0.1354], ["H", "1a", 0.1354, 0.7291, 0.3239], ["H", "1a", 0.0842, 0.2616, 0.4504], ["H", "1a", 0.1653, 0.0741, 0.7646], ["H", "1a", 0.1574, 0.4436, 0.9263], ["H", "1a", 0.1439, 0.6624, 0.6637], ["H", "1a", 0.2217, 0.7618, 0.7642], ["H", "1a", 0.2875, 0.1517, 0.5517], ["H", "1a", 0.2623, 0.5803, 0.0695], ["H", "1a", 0.3445, 0.9214, 0.144], ["H", "1a", 0.3543, 0.8282, 0.0298], ["H", "1a", 0.377, 0.2054, 0.7702], ["H", "1a", 0.3966, 0.3766, 0.4547], ["H", "1a", 0.478, 0.3235, 0.3122], ["H", "1a", 0.5134, 0.0074, 0.7796], ["H", "1a", 0.517, 0.6937, 0.4181], ["H", "1a", 0.6064, 0.7225, 0.8918], ["H", "1a", 0.6505, 0.8276, 0.5441], ["H", "1a", 0.6405, 0.4554, 0.1156], ["H", "1a", 0.6618, 0.3094, 0.7326], ["H", "1a", 0.6551, 0.689, 0.1592], ["H", "1a", 0.6975, 0.423, 0.3749], ["H", "1a", 0.7136, 0.1423, 0.5186], ["H", "1a", 0.7908, 0.446, 0.8632], ["H", "1a", 0.8013, 0.8424, 0.9417], ["H", "1a", 0.8092, 0.8891, 0.7589], ["H", "1a", 0.8638, 0.4436, 0.6045], ["H", "1a", 0.8866, 0.9677, 0.5071], ["H", "1a", 0.9473, 0.5522, 0.6898], ["H", "1a", 0.9413, 0.328, 0.2267], ["H", "1a", 0.9518, 0.2262, 0.121], ["H", "1a", 0.993, 0.0639, 0.6917], ["H", "1a", 1.0335, 0.5761, 0.1936], ["C", "1a", 0.2559, 0.636, 0.7479], ["C", "1a", 0.2865, 0.4692, 0.8998], ["C", "1a", 0.3753, 0.4671, 0.0412], ["C", "1a", 0.5555, 0.5049, 0.0044], ["C", "1a", 0.5672, 0.3929, 0.7938], ["C", "1a", 0.6131, 0.7563, 0.3571], ["C", "1a", 0.6899, 0.3872, 0.9194], ["C", "1a", 0.7424, 0.7493, 0.4788], ["C", "1a", 0.7439, 0.6435, 0.2673], ["C", "1a", 0.9036, 0.5556, 0.5808], ["C", "1a", 0.9189, 0.6886, 0.2218], ["C", "1a", 1.0108, 0.6971, 0.3561], ["O", "1a", 0.0297, 0.2657, 0.1658], ["O", "1a", 0.0372, 0.0731, 0.7806], ["O", "1a", 0.07, 0.5297, 0.4927], ["O", "1a", 0.2165, 0.1613, 0.4642], ["O", "1a", 0.2654, 0.891, 0.0909], ["O", "1a", 0.3839, 0.115, 0.7314], ["O", "1a", 0.4334, 0.2935, 0.167], ["O", "1a", 0.4358, 0.317, 0.8661], ["O", "1a", 0.444, 0.5764, 0.6881], ["O", "1a", 0.4909, 0.6995, 0.9204], ["O", "1a", 0.4988, 0.9414, 0.2532], ["O", "1a", 0.5123, 0.3468, 0.4012], ["O", "1a", 0.762, 0.8254, 0.8521], ["O", "1a", 0.7977, 0.2028, 0.0253], ["O", "1a", 0.8138, 0.4465, 0.3531], ["O", "1a", 0.84, 0.0333, 0.5748], ["O", "1a", 0.864, 0.8384, 0.3975], ["O", "1a", 0.8536, 0.8617, 0.0954]], "relaxed_in": "r²SCAN+rVV10", "starting_structure": "a measured one from the Crystallography Open Database"}, "ground_state": {"method": "r²SCAN+rVV10", "program": "dft", "energy_above_hull_meV_per_atom": 178, "magnetic_order": "ferromagnetic", "kind_of_order_is_decided_in_this_method": false}, "notes_on_the_results": {"notes": ["They are fitted to E = −Σ J e·e over pairs of unit vectors, so a positive J favours parallel spins. There are 4 couplings, out to 9.5 Å, which take in those of longer bonds. Of the couplings, 2 are too small to tell from none, and taken as none. The fit misses the energies by 0.00 meV per spin, where those energies span 0.17 meV per spin. One of the orders lies 0.17 meV per spin below the calculated order.", "All of one atom's couplings add up to: Cu −0.17 meV.", "Cooled in UppASD, the model ends in a spiral or canted state, 0.17 meV per spin below this order. In that state the Cu–Cu pairs at 8.68 Å that are parallel in this order have a mean cosine of −1.00, and the Cu–Cu pairs at 8.76 Å that are parallel in this order have a mean cosine of −1.00.", "In a classical Monte Carlo (UppASD) the cooled state orders at 0.22 K, against 0.65 K in mean field. Since that state isn't the collinear order that was calculated, neither of its temperatures is given as a value. In one direction its order has next to no stiffness, since its layers or chains are hardly coupled or since couplings cancel, and a lone layer or chain of such spins never quite orders. So the Monte Carlo's figure is only an estimate: the temperature at which the order spreads across the finite sample that was simulated, or across one of its layers. Whether and where the real crystal orders would depend on its anisotropy and on quantum fluctuations, which are left out.", "The remaining notes are on the crystal's structure and ground state.", "Its volume ends 7% smaller than in the measured structure from which it began. The calculation leaves out thermal and zero-point expansion.", "The magnetic order is undecided, since the lowest states are too close to rank with confidence. The spins lie 7.6 Å or more apart and hardly couple, so they would be paramagnetic at all but the lowest temperatures.", "The gap depends on the order: in r²SCAN+rVV10 and on the same k-points, another state, with opposed spins and no net moment, has a gap that is 0.07 eV wider."]}, "run_times": {"this_property": ["r²SCAN+rVV10 single point, 14 runs (130 atoms, 12 k-points, spin-polarised): 21 to 78 s each on 16 vCPUs, summing to 8.2 min.", "UppASD, classical Heisenberg Monte Carlo temperature scan with the model's ground state (1 spin and 2 couplings per cell, supercells of some thousands of spins): 47 s on 16 vCPUs (AMD EPYC).", "Together these used 2.4 vCPU-hours."]}}